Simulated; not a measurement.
{"series": "F crossing amorphous equal alloys of Ta", "what_changes": "the other metal", "about": "These values are gathered from the members' own records, and the series may have further members that aren't given here. A pair of members is compared in the methods that have both. The methods disagree on it if two put it in opposite orders, each by more than any stated margin, and it's otherwise too close to tell if one is within that margin. Signs are counted likewise. A percentage is null where the mean size is within the margin. Agreement between methods doesn't show that they're right.", "quantities": [{"quantity": "the solution energy at a cell's lowest site, from the element's gas (or diamond, or α-boron), in eV", "methods_and_checks": [{"for": ["amorphous Co₅₀Ta₅₀"], "about": "Plane-wave PAW DFT in VASP 6.6.1, as means over periodic cells of 100 to 120 atoms that learned potentials quenched. The learned potential PET-MAD-S 1.6 mapped the guest's sites and hops. PBEsol chose among them, and relaxed the lowest site and the highest saddle. r²SCAN and RPBE are single points on those structures, scaled to their own volumes of the host, and may themselves prefer others. r²SCAN overstates this host's moments. No value includes vibrations, and the search can miss a lower site or chain. Between the cells of one glass, the activation energy of diffusion has a standard deviation of about 15%. The solution energy's is 0.06 eV for H in alloys and 0.2 eV in nitrides and carbides (of a typical 0.4 eV), 0.2 to 0.3 eV for N, O and F (about 10%), 0.3 to 0.4 eV for B, C and Cl (35 to 50%), and 0.2, 0.45 and 0.7 eV for He, S and Ar (about 20%). Br's is 0.7 eV, as large as its typical value. A smaller difference between two hosts may be chance. This sort of case hasn't been checked against measurements. For H in metallic glasses, the same calculation mostly gave barriers that were too high, by 30 to 80%, and too low a D."}, {"for": ["amorphous Cu₅₀Ta₅₀", "amorphous Ru₅₀Ta₅₀"], "about": "Plane-wave PAW DFT in VASP 6.6.1, as means over periodic cells of 100 to 120 atoms that learned potentials quenched. The learned potential PET-MAD-S 1.6 mapped the guest's sites and hops. r²SCAN chose among them, and relaxed the lowest site and the highest saddle. PBEsol and RPBE are single points on those structures, scaled to their own volumes of the host, and may themselves prefer others. No value includes vibrations, and the search can miss a lower site or chain. Between the cells of one glass, the activation energy of diffusion has a standard deviation of about 15%. The solution energy's is 0.06 eV for H in alloys and 0.2 eV in nitrides and carbides (of a typical 0.4 eV), 0.2 to 0.3 eV for N, O and F (about 10%), 0.3 to 0.4 eV for B, C and Cl (35 to 50%), and 0.2, 0.45 and 0.7 eV for He, S and Ar (about 20%). Br's is 0.7 eV, as large as its typical value. A smaller difference between two hosts may be chance. This sort of case hasn't been checked against measurements. For H in metallic glasses, the same calculation mostly gave barriers that were too high, by 30 to 80%, and too low a D."}], "members": [{"member": "amorphous Co₅₀Ta₅₀"}, {"member": "amorphous Cu₅₀Ta₅₀", "r²SCAN": -2.58, "PBEsol": -2.25, "RPBE": -1.96}, {"member": "amorphous Ru₅₀Ta₅₀", "note": "Its record lists doubts.", "r²SCAN": -2.21, "PBEsol": -1.89, "RPBE": -1.57}]}, {"quantity": "the activation energy of permeation: the highest saddle on the lowest endless chain, from the element's gas (or diamond, or α-boron), in eV", "methods_and_checks": [{"for": ["amorphous Co₅₀Ta₅₀"], "about": "Plane-wave PAW DFT in VASP 6.6.1, as means over periodic cells of 100 to 120 atoms that learned potentials quenched. The learned potential PET-MAD-S 1.6 mapped the guest's sites and hops. PBEsol chose among them, and relaxed the lowest site and the highest saddle. r²SCAN and RPBE are single points on those structures, scaled to their own volumes of the host, and may themselves prefer others. r²SCAN overstates this host's moments. No value includes vibrations, and the search can miss a lower site or chain. Between the cells of one glass, the activation energy of diffusion has a standard deviation of about 15%. The solution energy's is 0.06 eV for H in alloys and 0.2 eV in nitrides and carbides (of a typical 0.4 eV), 0.2 to 0.3 eV for N, O and F (about 10%), 0.3 to 0.4 eV for B, C and Cl (35 to 50%), and 0.2, 0.45 and 0.7 eV for He, S and Ar (about 20%). Br's is 0.7 eV, as large as its typical value. A smaller difference between two hosts may be chance. This sort of case hasn't been checked against measurements. For H in metallic glasses, the same calculation mostly gave barriers that were too high, by 30 to 80%, and too low a D."}, {"for": ["amorphous Cu₅₀Ta₅₀", "amorphous Ru₅₀Ta₅₀"], "about": "Plane-wave PAW DFT in VASP 6.6.1, as means over periodic cells of 100 to 120 atoms that learned potentials quenched. The learned potential PET-MAD-S 1.6 mapped the guest's sites and hops. r²SCAN chose among them, and relaxed the lowest site and the highest saddle. PBEsol and RPBE are single points on those structures, scaled to their own volumes of the host, and may themselves prefer others. No value includes vibrations, and the search can miss a lower site or chain. Between the cells of one glass, the activation energy of diffusion has a standard deviation of about 15%. The solution energy's is 0.06 eV for H in alloys and 0.2 eV in nitrides and carbides (of a typical 0.4 eV), 0.2 to 0.3 eV for N, O and F (about 10%), 0.3 to 0.4 eV for B, C and Cl (35 to 50%), and 0.2, 0.45 and 0.7 eV for He, S and Ar (about 20%). Br's is 0.7 eV, as large as its typical value. A smaller difference between two hosts may be chance. This sort of case hasn't been checked against measurements. For H in metallic glasses, the same calculation mostly gave barriers that were too high, by 30 to 80%, and too low a D."}], "members": [{"member": "amorphous Co₅₀Ta₅₀"}, {"member": "amorphous Cu₅₀Ta₅₀", "r²SCAN": -1.06, "PBEsol": -0.77, "RPBE": -0.6}, {"member": "amorphous Ru₅₀Ta₅₀", "note": "Its record lists doubts.", "r²SCAN": -0.44, "PBEsol": -0.2, "RPBE": 0.08}]}, {"quantity": "the activation energy of diffusion: the highest saddle on the lowest endless chain, over the lowest site, in eV", "methods_and_checks": [{"for": ["amorphous Co₅₀Ta₅₀"], "about": "Plane-wave PAW DFT in VASP 6.6.1, as means over periodic cells of 100 to 120 atoms that learned potentials quenched. The learned potential PET-MAD-S 1.6 mapped the guest's sites and hops. PBEsol chose among them, and relaxed the lowest site and the highest saddle. r²SCAN and RPBE are single points on those structures, scaled to their own volumes of the host, and may themselves prefer others. r²SCAN overstates this host's moments. No value includes vibrations, and the search can miss a lower site or chain. Between the cells of one glass, the activation energy of diffusion has a standard deviation of about 15%. The solution energy's is 0.06 eV for H in alloys and 0.2 eV in nitrides and carbides (of a typical 0.4 eV), 0.2 to 0.3 eV for N, O and F (about 10%), 0.3 to 0.4 eV for B, C and Cl (35 to 50%), and 0.2, 0.45 and 0.7 eV for He, S and Ar (about 20%). Br's is 0.7 eV, as large as its typical value. A smaller difference between two hosts may be chance. This sort of case hasn't been checked against measurements. For H in metallic glasses, the same calculation mostly gave barriers that were too high, by 30 to 80%, and too low a D."}, {"for": ["amorphous Cu₅₀Ta₅₀", "amorphous Ru₅₀Ta₅₀"], "about": "Plane-wave PAW DFT in VASP 6.6.1, as means over periodic cells of 100 to 120 atoms that learned potentials quenched. The learned potential PET-MAD-S 1.6 mapped the guest's sites and hops. r²SCAN chose among them, and relaxed the lowest site and the highest saddle. PBEsol and RPBE are single points on those structures, scaled to their own volumes of the host, and may themselves prefer others. No value includes vibrations, and the search can miss a lower site or chain. Between the cells of one glass, the activation energy of diffusion has a standard deviation of about 15%. The solution energy's is 0.06 eV for H in alloys and 0.2 eV in nitrides and carbides (of a typical 0.4 eV), 0.2 to 0.3 eV for N, O and F (about 10%), 0.3 to 0.4 eV for B, C and Cl (35 to 50%), and 0.2, 0.45 and 0.7 eV for He, S and Ar (about 20%). Br's is 0.7 eV, as large as its typical value. A smaller difference between two hosts may be chance. This sort of case hasn't been checked against measurements. For H in metallic glasses, the same calculation mostly gave barriers that were too high, by 30 to 80%, and too low a D."}], "members": [{"member": "amorphous Co₅₀Ta₅₀"}, {"member": "amorphous Cu₅₀Ta₅₀", "r²SCAN": 1.52, "PBEsol": 1.48, "RPBE": 1.36}, {"member": "amorphous Ru₅₀Ta₅₀", "note": "Its record lists doubts.", "r²SCAN": 1.77, "PBEsol": 1.69, "RPBE": 1.65}]}]}